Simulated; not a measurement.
{"step": "Al(CH3CH(CH2)CH3)3Br* → Al(CH3CH(CH2)CH3)3* + Br*", "abbreviations": {"CH3CH(CH2)CH3": "isobutyl, C4H9"}, "face": "Al₃Sc(111)", "about": "Part of a network of reactions for the thermal atomic layer deposition of Al3Sc on itself. The slab was cut from the crystal at rev-vdW-DF2's lattice (a = 4.094 Å), and is 7.3 Å thick, with its lowest 50% of atoms held and Al and Sc outermost. In rev-vdW-DF2 it had the lowest surface energy of 9 endings of 5 low-index faces that aren't polar, each in its smallest cell, at chemical potentials midway between those of the film's equilibria with its two neighbouring solids. In rev-vdW-DF2's tests of this slab with Cl, CO and an adatom, a finer k-mesh than the energies' moved an energy of adsorption by up to 0.03 eV (2.3%), a wider cell (where the site was the same) by 0.04 eV (2.8%), and more held layers by 0.11 eV (7.6%), where the percentages are of those energies' mean size.", "method": "Plane-wave PAW DFT in our DFT code. rev-vdW-DF2 made the structures and vibrations, from starts that learned potentials proposed, and r²SCAN+rVV10, optB88-vdW and RPBE are single points on those structures. optB88-vdW is close kin to rev-vdW-DF2, so their agreement shows little, and RPBE has no dispersion, so it binds large fragments too weakly. A star marks what is adsorbed. Each fragment is alone in its cell on a clean face, where a film that grows is crowded and rough. Energies are electronic, with no zero-point energy unless they say so. The slab is Al84Sc28, with its lowest 56 atoms held, in a cell of 2.03 nm² by 30 Å, with a dipole correction. Its k-mesh is 2×2 shifted for structures and 2×2 shifted for energies, which are extrapolated from a Gaussian smearing of 0.2 eV. Each energy had a search for lower electronic states. rev-vdW-DF2's also tested for a magnet, and the other methods have spin only where it found one. Wavenumbers are with the slab held still, so by the reduced mass the stretch of a bond to one of its atoms is too low, by up to about half where that atom is much the lighter. Reactants and products are each at their lowest found, and apart, from runs that aren't among those timed here. For a metal complex that any cycle doses, a whole silane, H2, O2, O3 and N2O, that is only among the forms in which it lands from the gas. Atoms count as bonded within 1.22 times the sum of their covalent radii plus 0.1 Å, and hollows of different stacking aren't told apart.", "search": "The learned potential PET-MAD began 18 scans and 40 guesses with the bonds half made, and refined the lowest, which it also tried at 24 other places. Another learned potential climbed from 32 copies of the lowest tops. DFT tried 4 of the lowest paths, and a lower one may exist. Moves between sites and conformers are taken to be faster than the step. One calculator jumped between all these structures, which is the likely cause of any warning on its trajectory's energy.", "known_errors": ["Against 15 barriers of small molecules on Ru, Rh, Ir and NiAl, derived from measurements (three are those of functionals that match molecular beams, one of them RPBE), the mean absolute error was 0.41 eV (46% of the mean size) in rev-vdW-DF2, 0.50 (55%) in r²SCAN+rVV10, 0.35 (39%) in optB88-vdW and 0.16 (18%) in RPBE. On average rev-vdW-DF2 put the 7 from the gas 0.56 eV (77%) too low, the 5 splittings on the surface 0.29 eV (31%) too low and the 3 recombinations 0.28 eV (22%) too high. In rev-vdW-DF2, 29 differences between them of over 0.2 eV (0.87 on average) were 58% off, and 86% had the right sign. So rev-vdW-DF2 missed our pass mark (0.2 eV and 25%, with differences under 50% off and 85% right in sign). RPBE met it. Trends between faces are barely tested. No measured case had a halogen, a precursor or a large ligand, or was on Mo or a silicide.", "In all 26 whole reactions that were checked against tabulated enthalpies (of metal halides, carbonyls and RuO₄), all four methods put the way from the gaseous precursor to the film too far uphill, by a mean 1.6 to 1.9 eV a molecule (47% to 57% of the mean size). Their spread doesn't show this error, and how it's shared among the steps is unknown.", "A random 162 steps were searched again on PET-MAD alone, about three times as hard and from another seed. In rev-vdW-DF2 its top was over 0.1 eV lower (about 14% of a typical barrier) in 24, and that much higher in 11. Only 10 of the lower ones were converged saddles that lead to the products, and those were at most 0.5 eV lower.", "As a test of the program alone, VASP made r²SCAN+rVV10 single points on the same structures for 1099 steps of smaller fragments without spin. Its barriers differed from our DFT code's by a mean 0.004 eV (0.6% of their mean size), and by at most 0.03."], "outcome": "On the lowest proposed path DFT couldn't converge this step's saddle, so the barrier is only an estimate, which may be too high or too low. The top is no stationary point: DFT relaxed it with its reacting coordinates held where PET-MAD's path was highest, and with springs on any other bond within the adsorbate that was about to part. Its distances from the slab were held too, as a first relaxation slid away from that point or was otherwise unsound. ", "reaction_energy_eV": {"rev-vdW-DF2": -0.36, "r²SCAN+rVV10": -0.38, "optB88-vdW": -0.28, "RPBE": -0.37, "range": "0.10 eV, 29% of their mean size (0.10 eV without RPBE)", "signs": "agree"}, "in_rev-vdW-DF2": {"apart": {"Al(CH3CH(CH2)CH3)3Br*": "Br to 1 Al and 1 Sc; C to 1 Sc; H to 1 Sc", "Al(CH3CH(CH2)CH3)3*": "Al to 1 Al and 1 Sc; C to 1 Sc; H to 1 Sc", "Br*": "Br to 2 Al and 1 Sc"}, "at_the_top": {"bonds_to_the_slab_Å": {"Br2–Al(s)": [2.65], "Br2–Sc(s)": [2.77]}, "own_bonds_Å": {"Al1–C3": 2.01, "C3–C6": 1.54, "C6–C8": 1.53, "C6–C12": 1.53, "Al1–C16": 2.02, "C16–C19": 1.54, "C19–C21": 1.53, "C19–C25": 1.53, "Al1–C29": 1.98, "C29–C32": 1.54, "C32–C34": 1.53, "C32–C38": 1.53}, "bader_charge_e": -0.95, "bader_charges_e": {"Al1": 2.19, "Br2": -0.75, "C3": -0.69, "C6": 0.09, "C8": 0.01, "C12": 0.02, "C16": -0.69, "C19": 0.08, "C21": 0.02, "C25": 0.01, "C29": -0.68, "C32": 0.09, "C34": 0.03, "C38": 0.02}, "work_function_eV": {"clean": 4.43, "with_it": 4.17}, "d_band_centre_of_the_bonded_atoms_when_clean_eV": 1.96, "largest_move_of_a_slab_atom_Å": 0.2, "wavenumbers_cm-1": "16i 25 31 34 38 46 55 58 62 73 76 82 86 89 115 123 134 142 174 215 222 238 241 244 251 275 281 289 329 349 376 381 406 412 417 424 555 614 622 651 677 724 792 806 810 895 897 897 920 927 930 931 937 942 966 977 982 992 1020 1054 1115 1117 1145 1148 1154 1159 1172 1177 1190 1287 1291 1297 1300 1302 1311 1344 1345 1346 1362 1363 1365 1377 1385 1387 1420 1423 1425 1433 1435 1436 1440 1446 1448 1450 1451 1452 2731 2738 2848 2853 2866 2870 2889 2897 2899 2904 2906 2909 2926 2928 2938 2960 2965 2967 2972 2986 2986 2989 2991 2993 2999 3001 3015"}}, "notes": ["Whatever has over nine atoms other than H is in a wider cell than the rest. Each energy is taken against its own cell's clean slab."], "run_times": ["a search for a fragment's poses with the learned potential PET-MAD (153 atoms): 1,938 s on 16 vCPUs (Intel Xeon).", "a search for a step's saddles with the learned potential PET-MAD (153 atoms): 3,448 s on 16 vCPUs (Intel Xeon).", "rev-vdW-DF2 search for a saddle and its ends in our DFT code, with the learned potential PET-MAD choosing the steps, 3 runs (153 atoms): 1,063 to 10,383 s each on 16 vCPUs (AMD EPYC, Intel Xeon).", "rev-vdW-DF2 relaxation of a slab in our DFT code (112 atoms): 53 s on 16 vCPUs (AMD EPYC).", "rev-vdW-DF2 single point on a slab in our DFT code, with a search for lower electronic states, 3 runs (112 to 153 atoms): 43 to 381 s each on 16 vCPUs (AMD EPYC).", "r²SCAN+rVV10 single point on a slab in our DFT code, with a search for lower electronic states, 2 runs (112 to 153 atoms): 199 to 453 s each on 16 vCPUs (AMD EPYC, Intel Xeon).", "optB88-vdW single point on a slab in our DFT code, with a search for lower electronic states, 2 runs (112 to 153 atoms): 48 to 55 s each on 16 vCPUs (AMD EPYC).", "RPBE single point on a slab in our DFT code, with a search for lower electronic states, 2 runs (112 to 153 atoms): 41 to 132 s each on 16 vCPUs (AMD EPYC, Intel Xeon).", "searches for saddles and their ends with a learned potential, and not DFT (153 atoms): 36 s on one shared H100.", "rev-vdW-DF2 relaxation of a held top in our DFT code, with the learned potential PET-MAD choosing the steps, 2 runs (153 atoms): 122 to 157 s each on 16 vCPUs (AMD EPYC).", "rev-vdW-DF2 force constants of an adsorbate by finite differences in our DFT code, 7 runs (153 atoms): 862 to 2,283 s each on 16 vCPUs (AMD EPYC, Intel Xeon)."]}